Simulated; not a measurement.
{"formula": "Ti3InC2", "space_group": "P6_3/mmc", "property": "plasma frequency and Fermi velocity", "method": {"name": "r²SCAN", "program": "The DFT code and BoltzTraP2 26.3.1", "known_error": "In our tests on 28 metals, its plasma frequencies missed the measured ones by 13% in the median and were mostly too high, most of all in the magnets Fe and FeSn, at 1.7 and 2.6 times the measured."}, "notes": ["BoltzTraP2 interpolated the bands from 4928 irreducible k-points. The sums over the Fermi surface are at 300 K, without spin–orbit coupling. The plasma frequency is Drude's, unscreened. All electrons are taken to have one mean free path λ, which isn't calculated. Correlations that make electrons heavier are left out."], "structure": {"cell": {"a": 3.118, "c": 19.08}, "sites": [["Ti", "2a", 0, 0, 0], ["Ti", "4f", "1/3", "2/3", 0.122], ["In", "2b", 0, 0, 0.25], ["C", "4f", "1/3", "2/3", 0.5677]], "relaxed_in": "r²SCAN", "starting_structure": "a calculated one, made by putting other elements into a structure from the Materials Project or the Crystallography Open Database and relaxing it with the learned potential PET-OMat"}, "values": {"plasma_frequency_eV": 3.47, "rms_fermi_velocity_1e5_m_per_s": 4.69, "resistivity_times_mean_free_path_1e-16_ohm_m2": 19.8, "lowest_plasma_frequency_eV": 2.03, "highest_plasma_frequency_eV": 4.0, "resistivity_times_mean_free_path_along_best_axis_1e-16_ohm_m2": 15.1, "resistivity_times_mean_free_path_along_worst_axis_1e-16_ohm_m2": 52.5}, "ground_state": {"method": "r²SCAN", "program": "dft", "energy_above_hull_meV_per_atom": 0, "magnetic_order": "none"}, "notes_on_the_results": {"notes": ["The plasma frequency is 4.00 eV in the ab plane and 2.03 along c, with a root mean square of 3.47. On their own k-mesh, these sums have 0.28 states per eV and atom at the Fermi level.", "The resistivity times λ is 15.1 × 10⁻¹⁶ Ω m² in the ab plane and 52.5 along c, with a harmonic mean of 19.8."]}, "run_times": {"this_property": ["r²SCAN single point with band energies (12 atoms, 338 k-points, bands at 54 k-points): 17 s on 4 vCPUs (AMD EPYC).", "r²SCAN single point with band energies, 13 runs (12 atoms, 338 k-points): from 10 s (bands at 255 k-points) to 39 s (bands at 1,643 k-points) on 16 vCPUs (AMD EPYC), summing to 4.5 min.", "BoltzTraP2, band interpolation and Boltzmann transport, 5 runs (12 atoms, 6 bands): from 4 s (54 irreducible k-points) to 34 s (1,860 irreducible k-points) on 4 vCPUs (AMD EPYC), summing to 54 s.", "BoltzTraP2, band interpolation and Boltzmann transport (12 atoms, 6 bands, 4,928 irreducible k-points): 3.0 min on 32 vCPUs (Intel Xeon).", "Together these used 2.9 vCPU-hours."]}}